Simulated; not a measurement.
{"formula": "NaLaCd2O4", "space_group": "I4/mmm", "property": "Bader charges", "method": {"name": "r²SCAN, with Bader's analysis of the density", "program": "our DFT code", "known_error": "In our tests on over 100 crystals, our DFT code's and VASP's mean charges of an element differed by 0.01 e in the median, and by about 0.3 e at most, in perchlorates, where our DFT code's match a calculation with all the electrons."}, "notes": ["Sites are numbered by element in the order of the structure's list, and are given only where an element's atoms differ by 0.05 e or more.", "A Bader charge is not an oxidation state: in a salt it's usually smaller, and in an alloy it also counts how the atoms share the space.", "Our own script averages the atoms' charges, and gives any maximum of the density on a bond between two like atoms of a non-metal or metalloid to those atoms.", "The remaining notes are on the crystal's structure and ground state.", "The gap of an oxide of Zn, Cd, In or tetravalent Sn in r²SCAN is often half the real one."], "values": {"mean_charges_e": {"Na": 0.86, "La": 2.06, "Cd": 1.2, "O": -1.33}, "charges_of_unlike_sites_e": {"O1": -1.36, "O2": -1.3}, "mean_basin_volumes_Å3": {"Na": 7.6, "La": 17.6, "Cd": 15.1, "O": 14.1}}, "structure": {"cell": {"a": 4.807, "c": 9.693}, "sites": [["Na", "2a", 0, 0, 0], ["La", "2b", 0, 0, 0.5], ["Cd", "4d", 0, 0.5, 0.25], ["O", "4c", 0, 0.5, 0], ["O", "4e", 0, 0, 0.2489]], "relaxed_in": "r²SCAN", "starting_structure": "a calculated one from the Alexandria database"}, "ground_state": {"method": "r²SCAN", "program": "our DFT code", "energy_above_hull_meV_per_atom": 34, "magnetic_order": "none"}, "run_times": {"this_property": ["Our DFT code, r²SCAN single point with Bader charges (8 atoms, 400 k-points): 17 s on 4 vCPUs (Intel Xeon)."]}}